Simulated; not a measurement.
{"formula": "La2Mg2Ni15", "space_group": "R-3m", "property": "plasma frequency and Fermi velocity", "method": {"name": "r²SCAN", "program": "The DFT code and BoltzTraP2 26.3.1", "known_error": "In our tests on 28 metals, its plasma frequencies missed the measured ones by 13% in the median and were mostly too high, most of all in the magnets Fe and FeSn, at 1.7 and 2.6 times the measured."}, "notes": ["BoltzTraP2 interpolated the bands from 2128 irreducible k-points. The sums over the Fermi surface are at 300 K, without spin–orbit coupling. The plasma frequency is Drude's, unscreened. All electrons are taken to have one mean free path λ, which isn't calculated. Correlations that make electrons heavier are left out.", "These are the figures of the magnetic order that is given, and can change much with that order.", "The remaining notes are on the crystal's structure and ground state.", "r²SCAN can give a metal moments that are too large, or that the real one lacks, and can choose the wrong order."], "structure": {"cell": {"a": 8.426, "c": 12.297}, "sites": [["La", "6c", 0, 0, 0.3514], ["Mg", "6c", 0, 0, 0.1022], ["Ni", "9d", 0.5, 0, 0.5], ["Ni", "18f", 0.2957, 0, 0], ["Ni", "18h", 0.1656, 0.8344, 0.176]], "relaxed_in": "r²SCAN", "starting_structure": "a calculated one from the Alexandria database"}, "values": {"plasma_frequency_eV": 2.79, "rms_fermi_velocity_1e5_m_per_s": 2.28, "resistivity_times_mean_free_path_1e-16_ohm_m2": 18.4, "lowest_plasma_frequency_eV": 2.77, "highest_plasma_frequency_eV": 2.8, "resistivity_times_mean_free_path_along_best_axis_1e-16_ohm_m2": 17.7, "resistivity_times_mean_free_path_along_worst_axis_1e-16_ohm_m2": 18.7, "spin_polarisation_of_current_percent": 53}, "ground_state": {"method": "r²SCAN", "program": "dft", "energy_above_hull_meV_per_atom": 53, "magnetic_order": "ferromagnetic"}, "notes_on_the_results": {"notes": ["The plasma frequency is 2.80 eV in the ab plane and 2.77 along c, with a root mean square of 2.79.", "The resistivity times λ is 18.7 × 10⁻¹⁶ Ω m² in the ab plane and 17.7 along c, with a harmonic mean of 18.4.", "The mean plasma frequency is 2.44 eV for the majority spin and 1.35 eV for the minority spin, which add in squares. In these sums the two spins have 0.19 and 0.57 states per eV and atom, with root-mean-square velocities of 3.95 and 1.28 × 10⁵ m/s. With one relaxation time, the current's spin polarisation is 53%, in favour of the majority spin."]}, "run_times": {"this_property": ["r²SCAN single point with band energies, 24 runs (19 atoms, 400 k-points, spin-polarised): from 36 s (bands at 100 k-points) to 3.5 min (bands at 224 k-points) on 16 vCPUs, summing to 34 min.", "BoltzTraP2, band interpolation and Boltzmann transport, 5 runs (19 atoms): from 5 s (25 bands, 50 irreducible k-points) to 43 s (27 bands, 2,128 irreducible k-points) on 4 vCPUs (AMD EPYC), summing to 81 s.", "Together these used 9.2 vCPU-hours."]}}